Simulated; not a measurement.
{"material": "amorphous SiO₂/largely crystalline HfO₂ with an oxide layer of 75% Dy and 25% Y", "family": "dipole layers between amorphous silica and largely crystalline hafnia", "design": {"dopant": "Y", "codopant": "Dy", "share": 75}, "added_cations_1e14_per_cm2": {"Dy": 5.44, "Y": 1.81}, "method": "Learned potentials made this structure. NEP89 quenched the two films, and PET-MAD relaxed them, and then, with every mass set to 25 u, melted the middle of the stack at 5000 K, held it at 3200 K for 4.5 ps, cooled it to 1400 K in 9 ps and then to 100 K, and relaxed it. r²SCAN in our DFT code at 500 eV (PAW, Γ point, dipole correction) then relaxed it for up to 12 steps, towards 0.12 eV/Å. Atoms tagged 0 stayed where the potentials put them, and those tagged 2 moved as one body. The undoped stacks' and crystalline oxides' values were calculated beforehand in our DFT code, with the same PAW files. A threshold shift is the vacuum step of a blank, which is the same stack with a layer of HfO₂, less this stack's. The learned potential is poor for open 4f shells, so it melted Y in place of Dy, and only the DFT relaxation tells the two apart. There Dy is trivalent, with its 4f electrons held in the core, so their levels are left out of the gap.", "check_against_measurements": "This method missed its check: for six elements, differences between mean shifts were 0.32 V off, where 0.25 was allowed and predicting no change gives 0.44. That supports a large change's direction, and not its size. The other quantities are unchecked. Measured with Dy alone, in other stacks: about −0.25 V from a 1 nm cap, of which an unknown share reached the interface (Van Elshocht et al., Journal of Vacuum Science and Technology B 27, 209, 2009). Measured with Y alone, in other stacks: −0.14 V for 0.1 nm of its oxide, and −0.22 V for 0.7 nm (Zheng et al., IEEE Transactions on Electron Devices, 2022).", "limits": "There is no silicon channel, gate metal or fixed charge, and the layer was put at the interface by hand. The potentials have no explicit long-range electrostatics. PET-MAD's energies favour large dipoles more than r²SCAN's do, so it probably exaggerates differences between layers. The slab's free faces can set its gap. The melt's height is fixed by an assumed volume for each oxide, which the added thickness mostly repeats.", "note": "This is one small glass. Its step scatters from glass to glass by 0.6 to 1.2 V, depending on the layer, so only the mean of many is a prediction. A state's shares are as our DFT code divides it among the atoms, and another division would give other shares.", "caution": "Some of these results are doubtful; see the notes after them.", "zero_of_the_shifts": "The blank only adds HfO₂ to HfO₂, which should shift nothing, yet its vacuum step lies 0.26 ± 0.05 V from that of the stack with no layer, for an unknown cause. So the zero of these shifts is unsure by about that much, and those from the blank were mostly more negative than the measured ones.", "threshold_shift_of_all_cells_V": {"mean": -0.321, "standard_error": 0.068, "cells": 128, "mean_from_the_stack_with_no_layer": -0.056}, "r2SCAN": {"vacuum_step_hafnia_less_silica_eV": -0.393, "slab_gap_eV": 3.781, "highest_filled_state_shares": {"Si": 0.0, "O": 0.95, "Hf": 0.05, "Dy": 0.0, "Y": 0.0}, "lowest_empty_state_shares": {"Si": 0.06, "O": 0.57, "Hf": 0.09, "Dy": 0.09, "Y": 0.19}, "threshold_shift_V": -1.539, "largest_force_left_eV_per_angstrom": 0.083, "dopants": {"Dy": {"effective_coordination_number": 5.39, "oxygen_bond_angstrom": 2.261, "share_of_its_oxygens_on_Si": 0.42, "share_of_its_oxygens_on_Hf": 0.58}, "Y": {"effective_coordination_number": 5.19, "oxygen_bond_angstrom": 2.259, "share_of_its_oxygens_on_Si": 0.44, "share_of_its_oxygens_on_Hf": 0.44}}, "Si_O_Si_bridges": 41, "oxygens_on_one_Si": 14, "O_O_bonds": 0}, "structure_from_the_learned_potentials": {"cell_angstrom": [10.5, 10.5, 29.0], "elements": "Si O O O O Si Si O O O Si O Si O O Si Si O Si Si O O O O O O O Si O O Si O O O O O O O Si O Si Si O O Si O Si O O O O Si O O O O Si O O O Si O O Si O O Si O O Si Si Si O Hf Hf O O O O O O O O Hf O Hf O O O O O Hf O Hf O Hf O O O O O Hf Hf O O Hf Hf O O O O O Hf Hf O O O O Hf Hf O O O O Hf Hf O O O O Hf Hf O O Hf Hf O Hf Hf O O O Hf O O O O O O Dy O Y O Dy O O Dy O Dy Dy O Y Dy O", "tags": "00000101101101110010101010110010110000110110010101101101111000011010010022122212111111222121212112212111221211122211112212211211122222211221221111111111111111111111", "positions_angstrom": [[2.89, 8.423, 5.713], [7.888, 6.806, 6.061], [8.286, 2.009, 7.04], [9.665, 8.575, 5.565], [4.387, 8.602, 5.138], [9.029, 1.012, 17.2], [6.776, 9.222, 8.595], [4.086, 3.0, 9.882], [2.119, 2.748, 13.089], [8.072, 8.752, 7.731], [0.111, 9.11, 13.71], [9.34, 3.436, 12.815], [1.938, 3.24, 6.78], [7.327, 0.03, 9.44], [5.084, 6.517, 11.406], [9.019, 6.128, 9.807], [1.843, 8.073, 8.254], [3.144, 2.26, 6.301], [0.427, 8.507, 10.7], [1.388, 6.0, 6.255], [6.463, 2.215, 10.462], [4.971, 0.527, 5.548], [9.064, 8.845, 14.119], [1.742, 9.541, 5.356], [0.967, 5.1, 12.906], [8.966, 5.626, 8.25], [9.783, 7.555, 10.041], [9.876, 4.909, 12.372], [0.643, 9.047, 7.713], [0.4, 2.81, 6.476], [0.065, 1.111, 10.086], [2.182, 4.626, 6.017], [7.006, 7.929, 12.414], [9.807, 5.058, 10.763], [7.006, 9.18, 5.303], [5.868, 2.868, 5.992], [1.496, 6.551, 7.786], [10.315, 5.756, 5.957], [4.727, 6.046, 12.919], [7.529, 6.172, 10.428], [8.16, 8.385, 6.136], [7.643, 1.063, 10.662], [7.498, 0.637, 12.183], [10.125, 0.452, 6.085], [8.85, 5.644, 6.626], [1.538, 1.801, 10.361], [0.329, 9.528, 6.175], [1.823, 8.194, 9.87], [4.987, 1.571, 8.052], [9.161, 1.713, 10.641], [3.643, 4.838, 12.808], [9.874, 1.693, 7.057], [0.098, 10.076, 10.525], [6.207, 8.244, 9.74], [2.157, 7.042, 5.278], [6.31, 8.937, 15.017], [6.493, 7.296, 11.052], [2.086, 4.262, 10.812], [0.539, 8.305, 12.314], [5.635, 9.435, 7.468], [4.702, 1.822, 6.459], [6.578, 3.609, 8.354], [3.113, 8.473, 7.33], [2.26, 4.204, 12.411], [1.059, 8.434, 14.885], [1.97, 3.516, 8.365], [2.45, 3.069, 9.821], [10.328, 1.296, 8.542], [8.047, 4.34, 6.162], [5.527, 2.626, 9.187], [7.188, 3.207, 6.884], [5.518, 9.542, 5.854], [3.562, 2.094, 22.035], [0.062, 0.623, 23.428], [1.118, 6.129, 18.316], [7.058, 2.093, 22.039], [5.307, 4.581, 23.804], [5.313, 7.022, 23.855], [5.189, 0.482, 19.512], [5.314, 9.83, 23.801], [7.01, 8.675, 18.01], [6.24, 6.563, 16.423], [0.177, 4.087, 15.469], [3.622, 9.79, 19.703], [2.266, 10.246, 18.323], [0.032, 2.934, 19.544], [0.059, 4.621, 21.847], [0.056, 7.345, 22.042], [0.067, 9.872, 21.843], [8.852, 8.845, 19.916], [1.814, 9.827, 23.798], [4.471, 8.493, 15.334], [3.559, 4.622, 21.849], [5.508, 7.227, 18.256], [0.06, 2.096, 22.041], [7.033, 4.483, 19.674], [7.247, 6.466, 19.32], [3.56, 7.342, 22.045], [8.808, 4.581, 23.803], [9.505, 5.552, 18.524], [7.064, 7.34, 22.036], [3.581, 4.241, 19.652], [8.681, 7.414, 18.202], [0.912, 4.106, 18.097], [1.814, 1.769, 23.851], [3.563, 0.623, 23.426], [2.189, 3.694, 16.518], [8.806, 7.025, 23.862], [5.945, 1.886, 14.183], [6.044, 5.365, 13.613], [0.185, 1.051, 19.636], [3.566, 9.867, 21.844], [7.06, 5.875, 23.431], [8.808, 3.211, 22.33], [5.177, 8.438, 20.005], [7.726, 4.184, 15.28], [1.915, 5.868, 16.501], [5.104, 5.289, 18.511], [7.059, 0.625, 23.43], [8.81, 8.461, 22.327], [5.386, 3.47, 20.259], [1.808, 4.577, 23.803], [8.814, 9.834, 23.795], [8.684, 3.36, 20.223], [9.063, 4.349, 16.793], [1.809, 8.458, 22.327], [0.176, 7.914, 18.239], [2.639, 5.998, 19.461], [1.897, 3.232, 20.283], [5.308, 1.774, 23.857], [5.309, 3.213, 22.329], [5.313, 8.459, 22.328], [1.804, 7.02, 23.857], [7.061, 9.871, 21.846], [0.055, 5.873, 23.433], [6.919, 10.033, 19.525], [1.885, 8.72, 20.283], [1.811, 3.211, 22.327], [3.557, 5.873, 23.434], [0.457, 0.174, 13.741], [8.808, 1.774, 23.857], [7.061, 4.618, 21.848], [0.286, 9.643, 19.485], [9.652, 2.481, 17.599], [4.04, 8.191, 17.25], [8.774, 1.192, 15.567], [3.861, 3.732, 15.374], [10.103, 10.292, 17.362], [7.819, 0.743, 18.25], [0.475, 6.314, 14.869], [1.808, 1.842, 15.726], [0.122, 2.224, 14.22], [7.324, 3.868, 17.799], [1.602, 10.194, 16.299], [9.204, 6.008, 13.316], [9.159, 6.53, 16.206], [7.121, 3.445, 13.349], [3.462, 3.253, 17.938], [7.56, 7.04, 14.444], [7.481, 10.492, 14.169], [4.103, 7.159, 13.916], [3.772, 1.821, 14.352], [5.693, 4.447, 16.428], [3.55, 10.207, 15.05]]}, "structure_after_r2SCAN": {"cell_angstrom": [10.5, 10.5, 29.0], "elements": "Si O O O O Si Si O O O Si O Si O O Si Si O Si Si O O O O O O O Si O O Si O O O O O O O Si O Si Si O O Si O Si O O O O Si O O O O Si O O O Si O O Si O O Si O O Si Si Si O Hf Hf O O O O O O O O Hf O Hf O O O O O Hf O Hf O Hf O O O O O Hf Hf O O Hf Hf O O O O O Hf Hf O O O O Hf Hf O O O O Hf Hf O O O O Hf Hf O O Hf Hf O Hf Hf O O O Hf O O O O O O Dy O Y O Dy O O Dy O Dy Dy O Y Dy O", "tags": "00000101101101110010101010110010110000110110010101101101111000011010010022122212111111222121212112212111221211122211112212211211122222211221221111111111111111111111", "positions_angstrom": [[2.89, 8.423, 5.713], [7.888, 6.806, 6.061], [8.286, 2.009, 7.04], [9.665, 8.575, 5.565], [4.387, 8.602, 5.138], [9.058, 0.862, 17.112], [6.776, 9.222, 8.595], [4.092, 3.001, 9.891], [2.063, 2.656, 13.053], [8.072, 8.752, 7.731], [0.08, 8.978, 13.691], [9.213, 3.327, 12.822], [1.938, 3.24, 6.78], [7.345, 0.023, 9.439], [4.968, 6.546, 11.296], [8.968, 6.102, 9.81], [1.843, 8.073, 8.254], [3.144, 2.26, 6.301], [0.414, 8.457, 10.689], [1.388, 6.0, 6.255], [6.47, 2.193, 10.456], [4.971, 0.527, 5.548], [9.026, 8.716, 14.049], [1.742, 9.541, 5.356], [0.832, 4.966, 12.903], [8.966, 5.626, 8.25], [9.774, 7.505, 10.033], [9.75, 4.79, 12.361], [0.643, 9.047, 7.713], [0.4, 2.81, 6.476], [0.082, 1.062, 10.072], [2.182, 4.626, 6.017], [6.908, 7.909, 12.391], [9.684, 4.977, 10.758], [7.006, 9.18, 5.303], [5.868, 2.868, 5.992], [1.496, 6.551, 7.786], [10.315, 5.756, 5.957], [4.666, 6.001, 12.803], [7.463, 6.198, 10.374], [8.16, 8.385, 6.136], [7.667, 1.048, 10.664], [7.524, 0.654, 12.195], [10.125, 0.452, 6.085], [8.85, 5.644, 6.626], [1.581, 1.709, 10.311], [0.329, 9.528, 6.175], [1.818, 8.18, 9.866], [4.987, 1.571, 8.052], [9.188, 1.684, 10.637], [3.467, 4.928, 12.781], [9.874, 1.693, 7.057], [0.079, 10.025, 10.519], [6.163, 8.275, 9.728], [2.157, 7.042, 5.278], [6.317, 8.756, 15.085], [6.409, 7.291, 11.01], [2.002, 4.186, 10.813], [0.534, 8.218, 12.286], [5.635, 9.435, 7.468], [4.702, 1.822, 6.459], [6.578, 3.609, 8.354], [3.113, 8.473, 7.33], [2.16, 4.128, 12.406], [0.994, 8.255, 14.862], [1.97, 3.516, 8.365], [2.446, 3.028, 9.81], [10.328, 1.296, 8.542], [8.047, 4.34, 6.162], [5.53, 2.624, 9.188], [7.188, 3.207, 6.884], [5.518, 9.542, 5.854], [3.733, 1.732, 21.872], [0.232, 0.261, 23.265], [1.348, 5.928, 18.2], [7.228, 1.731, 21.876], [5.478, 4.219, 23.642], [5.484, 6.66, 23.693], [5.278, 0.088, 19.293], [5.484, 9.468, 23.638], [7.154, 8.347, 17.877], [5.674, 6.392, 16.259], [0.132, 3.949, 15.437], [3.728, 9.356, 19.38], [2.213, 10.121, 18.294], [0.172, 2.694, 19.388], [0.23, 4.259, 21.685], [0.227, 6.983, 21.88], [0.238, 9.51, 21.681], [9.016, 8.544, 19.776], [1.985, 9.465, 23.636], [4.55, 8.19, 15.529], [3.73, 4.26, 21.686], [5.671, 6.94, 18.303], [0.231, 1.734, 21.879], [7.112, 4.136, 19.574], [7.478, 6.111, 19.1], [3.731, 6.98, 21.882], [8.979, 4.219, 23.64], [9.788, 5.312, 18.263], [7.235, 6.978, 21.874], [3.682, 3.891, 19.509], [8.874, 7.2, 18.114], [1.288, 3.875, 18.075], [1.985, 1.407, 23.688], [3.734, 0.261, 23.263], [2.249, 3.535, 16.329], [8.977, 6.663, 23.7], [5.864, 1.608, 14.152], [6.01, 5.214, 13.297], [0.031, 0.807, 19.497], [3.737, 9.505, 21.681], [7.231, 5.513, 23.269], [8.979, 2.849, 22.167], [5.454, 8.112, 19.976], [7.537, 4.123, 15.183], [1.99, 5.699, 16.321], [5.311, 5.01, 18.59], [7.23, 0.263, 23.268], [8.98, 8.099, 22.164], [5.492, 3.052, 20.091], [1.978, 4.215, 23.641], [8.985, 9.472, 23.633], [8.834, 3.115, 20.059], [8.955, 4.171, 16.656], [1.98, 8.096, 22.164], [0.38, 7.72, 18.02], [2.892, 5.723, 19.32], [2.09, 2.768, 20.118], [5.479, 1.412, 23.695], [5.48, 2.851, 22.167], [5.484, 8.097, 22.166], [1.975, 6.658, 23.694], [7.231, 9.509, 21.684], [0.226, 5.511, 23.27], [7.029, 9.748, 19.412], [2.023, 8.364, 20.099], [1.982, 2.849, 22.165], [3.728, 5.511, 23.272], [0.509, 0.024, 13.762], [8.979, 1.412, 23.694], [7.232, 4.256, 21.686], [0.434, 9.425, 19.382], [9.737, 2.337, 17.468], [4.143, 8.208, 17.61], [8.734, 1.101, 15.48], [3.867, 3.484, 15.111], [10.099, 10.113, 17.202], [7.844, 0.53, 18.126], [0.319, 6.189, 14.849], [1.789, 1.666, 15.65], [0.058, 2.072, 14.177], [7.342, 3.557, 17.673], [1.587, 10.013, 16.22], [9.103, 5.921, 13.281], [8.932, 6.354, 16.106], [6.988, 3.231, 13.311], [3.766, 3.175, 17.608], [7.382, 6.838, 14.344], [7.414, 10.32, 14.15], [4.251, 7.137, 13.873], [3.715, 1.485, 14.274], [5.533, 4.145, 16.463], [3.595, 9.926, 15.185]]}, "notes_on_the_results": {"known_limit": "Where our DFT code holds a lanthanide's 4f shell in the core, it uses pslibrary's PAW files with an added f projector. That projector was set by agreement with VASP, so a repeat in VASP isn't wholly independent. "}, "run_times": ["melt and quench of 2 cells with the learned potential PET-MAD, 64 runs (164 atoms): 2,912 to 4,964 s each on 4 vCPUs (AMD EPYC, Intel Xeon).", "r²SCAN relaxation in our DFT code, 128 runs (164 atoms): 131 to 1,145 s each on 16 vCPUs (AMD EPYC, Intel Xeon).", "HSE06 single point in our DFT code, 4 runs (164 atoms): 548 to 1,209 s each on 16 vCPUs (AMD EPYC, Intel Xeon)."]}